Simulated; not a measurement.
{"formula": "TiNbZn2", "space_group": "P4/mmm", "property": "electric field gradients and quadrupole couplings", "method": {"name": "r²SCAN", "program": "dft", "known_error": "In our tests on 74 crystals, none a known magnet or with a U, 83 quadrupole couplings lay typically 10% from the measured ones, but small ones can be far off, and in four salts with nearly degenerate d orbitals Fe's Mössbauer splittings were mostly 1.6 to 3 times too large."}, "notes": ["The gradients are for atoms at rest. Vzz is the tensor's principal value of largest size. A coupling is the size of eQVzz/h, for the isotope's tabulated quadrupole moment Q (Stone, IAEA, INDC(NDS)-0833, 2021)."], "caution": "Some of these results are doubtful; see the notes after them.", "values": {"sites": {"Ti": {"Vzz_1e21_V_per_m2": 4.47, "asymmetry": 0.06, "isotope": "49Ti", "quadrupole_coupling_size_MHz": 26.7, "highest_NQR_line_MHz": 5.71}, "Nb": {"Vzz_1e21_V_per_m2": 4.12, "asymmetry": 0.16, "Vzz_axis": "along c", "isotope": "93Nb", "quadrupole_coupling_size_MHz": 31.9, "highest_NQR_line_MHz": 5.31}, "Zn": {"Vzz_1e21_V_per_m2": -4.26, "asymmetry": 0.66, "isotope": "67Zn", "quadrupole_coupling_size_MHz": 12.6, "highest_NQR_line_MHz": 3.51}}}, "structure": {"cell": {"a": 3.983, "c": 3.904}, "sites": [["Ti", "1a", 0, 0, 0], ["Nb", "1c", 0.5, 0.5, 0], ["Zn", "2e", 0, 0.5, 0.5]], "relaxed_in": "r²SCAN", "starting_structure": "a calculated one from the Alexandria database"}, "ground_state": {"method": "r²SCAN", "program": "dft", "energy_above_hull_meV_per_atom": 31, "magnetic_order": "antiferromagnetic", "kind_of_order_is_decided_in_this_method": false}, "notes_on_the_results": {"notes": ["By Löwdin's projections, Nb's d orbitals hold 5.00 electrons, and dxy + dx²−y² − (dxz + dyz)/2 − dz² is +0.21, with z along the axis of Vzz. These counts move charge from anions to cations, so they compare only between sites with like neighbours, and to about 0.03 electron. A positive imbalance makes Vzz more positive, but uneven p orbitals, which aren't counted, often outweigh it.", "At Ti and Zn, a coarser mesh of k-points may change the gradient by up to a quarter, or by 0.04 × 10²¹ V/m² where it is small.", "The gradients are those of the magnetic state, whose order, uneven filling of the orbitals or slight distortion can give a site a gradient or an asymmetry that the structure's symmetry forbids. Where it makes a site's atoms differ, the largest is given. Vzz runs from −4.26 to −4.09 at Zn. An NQR line leaves out the hyperfine field of that order, which would split it.", "The remaining notes are on the crystal's structure and ground state.", "The magnetic order is undecided, since the lowest states are too close to rank with confidence. Only some starts reach its moments, and DFT often gives such a metal moments that the real one lacks, so this one's may not be real."]}, "run_times": {"this_property": ["r²SCAN single point with electric field gradients, 2 runs (8 atoms, spin-polarised): 34 s (1,408 k-points) and 50 s (3,150 k-points) on 16 vCPUs (AMD EPYC).", "r²SCAN single point (8 atoms, 1,764 k-points, spin-polarised): 28 s on 16 vCPUs (AMD EPYC).", "Together these used 30 vCPU-minutes."]}}